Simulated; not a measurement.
{"material": "amorphous SiO₂/largely crystalline HfO₂ with an oxide layer of 75% Be and 25% Sr", "family": "dipole layers between amorphous silica and largely crystalline hafnia", "design": {"dopant": "Be", "codopant": "Sr", "share": 25}, "added_cations_1e14_per_cm2": {"Be": 5.44, "Sr": 1.81}, "method": "Learned potentials made this structure. NEP89 quenched the two films, and PET-MAD relaxed them, and then, with every mass set to 25 u, melted the middle of the stack at 5000 K, held it at 3200 K for 4.5 ps, cooled it to 1400 K in 9 ps and then to 100 K, and relaxed it. r²SCAN at 500 eV (PAW, Γ point, dipole correction) then relaxed it for up to 12 steps, towards 0.12 eV/Å. Atoms tagged 0 stayed where the potentials put them, and those tagged 2 moved as one body. The undoped stacks' and crystalline oxides' values were calculated beforehand in the DFT code, with the same PAW files. A threshold shift is the vacuum step of a blank, which is the same stack with a layer of HfO₂, less this stack's.", "check_against_measurements": "This method missed its check: for six elements, differences between mean shifts were 0.32 V off, where 0.25 was allowed and predicting no change gives 0.44. That supports a large change's direction, and not its size. The other quantities are unchecked. No measured shift was compared for Be. Measured with Sr alone, in other stacks: the most negative of five caps of unknown dose (Kirsch et al., Applied Physics Letters, 2008), whose shifts were 0.25 to 0.6 V in size (Sivasubramani et al., VLSI Symposium 2007).", "limits": "There is no silicon channel, gate metal or fixed charge, and the layer was put at the interface by hand. The potentials have no explicit long-range electrostatics. PET-MAD's energies favour large dipoles more than r²SCAN's do, so it probably exaggerates differences between layers. The slab's free faces can set its gap. The melt's height is fixed by an assumed volume for each oxide, which the added thickness mostly repeats.", "note": "This is one small glass. Its step scatters from glass to glass by 0.6 to 1.2 V, depending on the layer, so only the mean of many is a prediction. A state's shares are as the DFT code divides it among the atoms, and another division would give other shares.", "zero_of_the_shifts": "The blank only adds HfO₂ to HfO₂, which should shift nothing, yet its vacuum step lies 0.26 ± 0.05 V from that of the stack with no layer, for an unknown cause. So the zero of these shifts is unsure by about that much, and those from the blank were mostly more negative than the measured ones.", "threshold_shift_of_all_cells_V": {"mean": -0.321, "standard_error": 0.072, "cells": 128, "mean_from_the_stack_with_no_layer": -0.056}, "r2SCAN": {"vacuum_step_hafnia_less_silica_eV": -1.242, "slab_gap_eV": 3.887, "highest_filled_state_shares": {"Si": 0.03, "O": 0.93, "Hf": 0.02, "Be": 0.02, "Sr": 0.0}, "lowest_empty_state_shares": {"Si": 0.0, "O": 0.39, "Hf": 0.61, "Be": 0.0, "Sr": 0.0}, "threshold_shift_V": -0.284, "largest_force_left_eV_per_angstrom": 0.98, "dopants": {"Be": {"effective_coordination_number": 3.09, "oxygen_bond_angstrom": 1.565, "share_of_its_oxygens_on_Si": 0.59, "share_of_its_oxygens_on_Hf": 0.65}, "Sr": {"effective_coordination_number": 4.59, "oxygen_bond_angstrom": 2.489, "share_of_its_oxygens_on_Si": 0.5, "share_of_its_oxygens_on_Hf": 0.7}}, "Si_O_Si_bridges": 40, "oxygens_on_one_Si": 16, "O_O_bonds": 0}, "structure_from_the_learned_potentials": {"cell_angstrom": [10.5, 10.5, 28.0], "elements": "Si Si O O Si O Si O Si Si O O O O O O Si O O Si O O Si O O O O O Si O O O O Si O O Si Si O O Si O Si Si O O Si Si O O O O O O Si O O O O O O O Si O O Si O Si Si O O Si O O O Hf Hf O Hf Hf O Hf Hf O O O O O O Hf O O O O O O O O O Hf Hf O O O Hf Hf O O O Hf O O O O Hf O Hf O O Hf Hf O Hf Hf Hf Hf O O O O O Hf O Hf O O O O O Hf O O O Hf Be O O O Be Be Sr O Be Be O O Sr Be O O", "tags": "1010111100011110001000011011000000011001111000111010100111000110000100011122122211121221221112212221211211121222212111221211212111222211212111221111111111111111", "positions_angstrom": [[10.236, 2.042, 12.547], [3.743, 7.962, 6.346], [9.953, 8.144, 13.39], [6.683, 7.696, 8.241], [9.042, 7.683, 12.12], [1.281, 7.822, 9.675], [6.296, 8.345, 11.221], [2.715, 5.619, 9.403], [7.82, 4.75, 7.399], [2.595, 2.684, 7.675], [5.491, 1.182, 6.512], [4.872, 0.675, 11.173], [2.744, 3.416, 12.483], [4.822, 8.624, 11.903], [6.464, 9.541, 10.124], [7.615, 5.301, 8.917], [2.109, 6.927, 8.655], [10.08, 1.79, 8.511], [6.202, 6.846, 10.633], [6.416, 6.373, 9.125], [4.412, 10.348, 8.474], [3.906, 3.559, 7.994], [4.159, 0.345, 6.938], [7.479, 8.269, 12.342], [5.269, 4.013, 13.238], [9.396, 4.462, 7.235], [7.897, 8.571, 15.328], [3.788, 5.808, 12.673], [6.806, 7.455, 6.629], [1.114, 6.364, 7.523], [6.284, 1.548, 9.008], [2.072, 2.208, 9.111], [2.573, 7.153, 5.494], [4.028, 4.717, 9.115], [5.128, 5.672, 8.462], [0.208, 2.036, 11.001], [10.473, 8.763, 9.557], [6.64, 1.864, 7.443], [7.368, 5.939, 6.373], [2.026, 8.557, 17.302], [2.592, 10.055, 17.306], [9.01, 1.104, 12.94], [1.061, 8.033, 13.82], [9.496, 8.738, 6.701], [3.752, 9.564, 6.046], [1.523, 3.654, 7.002], [4.558, 10.174, 12.481], [0.693, 1.414, 9.604], [4.471, 4.144, 10.585], [0.493, 5.216, 5.306], [5.723, 2.705, 18.929], [6.892, 3.44, 7.166], [9.848, 3.561, 13.113], [9.544, 8.254, 8.262], [1.056, 6.641, 5.931], [9.514, 8.524, 10.818], [0.626, 10.274, 9.594], [1.386, 6.861, 14.882], [3.296, 7.754, 7.91], [2.926, 1.389, 6.784], [8.011, 1.134, 7.046], [3.194, 5.216, 15.92], [4.064, 4.312, 12.151], [10.473, 7.84, 5.748], [5.292, 7.533, 6.013], [9.605, 1.288, 7.017], [10.063, 10.273, 6.636], [5.478, 0.276, 9.67], [0.107, 3.94, 6.298], [7.954, 8.522, 6.159], [10.096, 2.412, 5.909], [2.296, 2.62, 13.837], [7.585, 0.944, 17.738], [0.64, 2.683, 19.016], [1.936, 4.364, 20.877], [8.655, 0.863, 22.259], [7.177, 2.985, 17.102], [4.654, 7.869, 20.684], [3.409, 0.866, 22.269], [6.07, 2.615, 21.158], [9.828, 9.71, 18.538], [5.586, 0.7, 18.388], [5.947, 8.509, 14.901], [9.906, 4.368, 20.673], [6.482, 6.433, 15.024], [9.905, 0.866, 20.677], [4.705, 2.619, 22.635], [5.402, 1.442, 16.522], [4.654, 0.869, 20.681], [0.822, 6.116, 21.159], [3.381, 6.348, 18.193], [3.662, 2.174, 14.542], [8.518, 2.977, 18.784], [9.903, 7.867, 20.674], [1.935, 7.867, 20.879], [1.582, 0.713, 17.818], [9.953, 2.618, 22.633], [7.513, 9.616, 22.683], [7.512, 6.111, 22.688], [4.74, 5.502, 14.684], [6.069, 9.616, 21.161], [9.281, 5.47, 14.567], [7.832, 7.175, 17.864], [2.262, 2.616, 22.694], [1.676, 6.638, 16.8], [9.54, 1.184, 18.405], [4.278, 7.482, 14.28], [2.263, 9.616, 22.693], [10.158, 7.293, 16.766], [3.407, 7.866, 22.271], [7.184, 0.865, 20.867], [4.655, 4.373, 20.683], [1.934, 0.866, 20.881], [2.914, 3.226, 17.648], [0.822, 2.615, 21.162], [3.866, 10.027, 18.314], [9.487, 7.804, 18.593], [5.65, 4.345, 16.742], [9.954, 9.612, 22.633], [8.658, 7.862, 22.26], [10.004, 4.348, 18.529], [7.511, 2.613, 22.682], [8.34, 6.684, 15.959], [4.876, 7.824, 18.515], [0.821, 9.615, 21.162], [9.858, 3.669, 15.376], [7.185, 4.366, 20.868], [9.102, 6.099, 11.973], [5.746, 6.078, 19.058], [6.161, 9.414, 19.126], [7.181, 7.863, 20.875], [3.407, 4.365, 22.27], [9.953, 6.113, 22.63], [8.658, 4.363, 22.258], [0.326, 6.194, 19.033], [3.18, 0.041, 15.823], [4.704, 6.116, 22.645], [8.665, 4.643, 16.944], [2.261, 6.116, 22.69], [4.471, 4.536, 18.34], [0.766, 4.651, 16.906], [1.077, 1.597, 13.41], [4.706, 9.618, 22.639], [6.067, 6.113, 21.166], [1.864, 2.19, 18.122], [9.97, 1.977, 16.606], [5.699, 10.267, 13.672], [1.482, 3.442, 14.993], [2.489, 10.185, 14.436], [2.214, 3.999, 16.332], [9.506, 10.356, 14.998], [2.054, 7.851, 12.596], [9.422, 5.11, 13.056], [4.141, 1.307, 15.677], [5.29, 8.436, 16.689], [7.914, 2.824, 15.242], [6.743, 2.04, 13.341], [3.435, 7.309, 12.899], [3.133, 10.381, 13.08], [1.184, 9.453, 14.611]]}, "structure_after_r2SCAN": {"cell_angstrom": [10.5, 10.5, 28.0], "elements": "Si Si O O Si O Si O Si Si O O O O O O Si O O Si O O Si O O O O O Si O O O O Si O O Si Si O O Si O Si Si O O Si Si O O O O O O Si O O O O O O O Si O O Si O Si Si O O Si O O O Hf Hf O Hf Hf O Hf Hf O O O O O O Hf O O O O O O O O O Hf Hf O O O Hf Hf O O O Hf O O O O Hf O Hf O O Hf Hf O Hf Hf Hf Hf O O O O O Hf O Hf O O O O O Hf O O O Hf Be O O O Be Be Sr O Be Be O O Sr Be O O", "tags": "1010111100011110001000011011000000011001111000111010100111000110000100011122122211121221221112212221211211121222212111221211212111222211212111221111111111111111", "positions_angstrom": [[10.275, 2.16, 12.542], [3.743, 7.962, 6.346], [9.923, 8.264, 13.326], [6.683, 7.696, 8.241], [9.035, 7.838, 12.035], [1.252, 7.794, 9.677], [6.253, 8.407, 11.208], [2.709, 5.611, 9.389], [7.82, 4.75, 7.399], [2.595, 2.684, 7.675], [5.491, 1.182, 6.512], [4.823, 0.779, 11.088], [2.666, 3.792, 12.368], [4.79, 8.77, 11.887], [6.446, 9.581, 10.1], [7.615, 5.301, 8.917], [2.109, 6.927, 8.655], [10.08, 1.79, 8.511], [6.163, 6.905, 10.618], [6.416, 6.373, 9.125], [4.412, 10.348, 8.474], [3.906, 3.559, 7.994], [4.159, 0.345, 6.938], [7.456, 8.358, 12.309], [5.268, 4.307, 13.179], [9.396, 4.462, 7.235], [7.81, 8.844, 15.472], [3.804, 6.109, 12.52], [6.806, 7.455, 6.629], [1.114, 6.364, 7.523], [6.284, 1.548, 9.008], [2.072, 2.208, 9.111], [2.573, 7.153, 5.494], [4.028, 4.717, 9.115], [5.128, 5.672, 8.462], [0.238, 1.959, 11.007], [10.494, 8.794, 9.527], [6.64, 1.864, 7.443], [7.368, 5.939, 6.373], [1.711, 9.183, 17.312], [2.301, 10.677, 17.286], [9.067, 1.279, 13.064], [1.063, 8.358, 13.673], [9.496, 8.738, 6.701], [3.752, 9.564, 6.046], [1.523, 3.654, 7.002], [4.551, 10.349, 12.437], [0.712, 1.396, 9.582], [4.527, 4.216, 10.578], [0.493, 5.216, 5.306], [5.613, 3.461, 18.689], [6.892, 3.44, 7.166], [9.897, 3.748, 12.929], [9.544, 8.254, 8.262], [1.056, 6.641, 5.931], [9.503, 8.743, 10.78], [0.718, 10.268, 9.485], [1.528, 7.266, 14.77], [3.296, 7.754, 7.91], [2.926, 1.389, 6.784], [8.011, 1.134, 7.046], [3.226, 5.643, 16.004], [4.065, 4.593, 12.092], [10.473, 7.84, 5.748], [5.292, 7.533, 6.013], [9.605, 1.288, 7.017], [10.063, 10.273, 6.636], [5.461, 0.304, 9.651], [0.107, 3.94, 6.298], [7.954, 8.522, 6.159], [10.096, 2.412, 5.909], [2.271, 3.066, 13.759], [7.408, 1.62, 17.61], [0.462, 3.47, 18.811], [1.88, 5.151, 20.63], [8.599, 1.65, 22.012], [7.072, 3.518, 16.872], [4.598, 8.655, 20.436], [3.353, 1.652, 22.021], [6.014, 3.401, 20.911], [9.41, 10.342, 17.999], [5.403, 1.399, 18.236], [5.951, 8.777, 14.774], [9.85, 5.154, 20.425], [6.558, 6.733, 14.851], [9.849, 1.652, 20.429], [4.649, 3.405, 22.388], [5.197, 1.963, 16.366], [4.598, 1.655, 20.433], [0.766, 6.902, 20.911], [3.241, 7.03, 18.077], [3.656, 2.627, 14.395], [8.403, 3.649, 18.563], [9.848, 8.653, 20.426], [1.879, 8.654, 20.631], [1.319, 1.27, 18.004], [9.897, 3.404, 22.385], [7.457, 10.403, 22.435], [7.456, 6.898, 22.44], [4.787, 5.785, 14.633], [6.014, 10.402, 20.913], [9.349, 5.78, 14.303], [8.404, 6.856, 17.99], [2.206, 3.402, 22.447], [1.633, 7.154, 16.712], [9.415, 1.831, 18.255], [4.287, 7.716, 14.221], [2.207, 10.402, 22.446], [10.139, 7.934, 16.398], [3.351, 8.652, 22.023], [7.128, 1.652, 20.62], [4.599, 5.159, 20.436], [1.878, 1.652, 20.633], [2.802, 3.703, 17.554], [0.766, 3.401, 20.915], [3.682, 10.639, 18.146], [9.613, 8.41, 18.299], [5.598, 4.92, 16.479], [9.898, 10.398, 22.386], [8.602, 8.648, 22.012], [9.736, 5.182, 18.291], [7.455, 3.399, 22.434], [8.448, 6.922, 15.745], [4.644, 8.551, 18.328], [0.765, 10.401, 20.914], [9.802, 3.932, 15.156], [7.129, 5.152, 20.621], [9.117, 6.269, 11.741], [5.648, 6.852, 18.75], [6.026, 10.12, 18.883], [7.125, 8.65, 20.628], [3.351, 5.152, 22.022], [9.897, 6.899, 22.382], [8.602, 5.149, 22.01], [0.49, 6.937, 18.773], [2.718, 0.744, 15.781], [4.648, 6.902, 22.397], [8.609, 4.944, 16.522], [2.205, 6.902, 22.442], [4.372, 5.222, 18.05], [0.657, 5.234, 16.76], [1.162, 1.883, 13.442], [4.65, 10.404, 22.392], [6.011, 6.899, 20.919], [1.668, 2.809, 18.079], [9.957, 2.356, 16.41], [5.78, 10.471, 13.527], [1.47, 3.91, 14.895], [2.22, 10.774, 14.276], [2.116, 4.5, 16.269], [9.465, 10.549, 15.237], [2.069, 8.182, 12.455], [9.489, 5.307, 12.822], [3.908, 1.789, 15.602], [5.144, 8.981, 16.483], [7.825, 3.158, 15.031], [6.727, 2.276, 13.201], [3.425, 7.582, 12.828], [3.191, 10.68, 13.105], [1.063, 9.82, 14.373]]}, "run_times": ["melt and quench of 2 cells with the learned potential PET-MAD, 64 runs (160 atoms): 2,404 to 5,234 s each on 4 vCPUs (AMD EPYC, Intel Xeon).", "r²SCAN relaxation, 128 runs (160 atoms): 104 to 851 s each on 16 vCPUs (AMD EPYC, Intel Xeon).", "HSE06 single point, 4 runs (160 atoms): 372 to 573 s each on 16 vCPUs (AMD EPYC, Intel Xeon)."]}